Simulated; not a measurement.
{"series": "A molecule breaks one of a surface atom's bonds (the etchant: HBr; the proton's relay: none; the atom's end groups: (OH); the atom's bonds to the solid: 3; the kind of bond: an end group's)", "what_changes": "the surface and its site", "about": "These values are gathered from the members' own records, and the series may have further members that aren't given here. A pair of members is compared in the methods that have both. The methods disagree on it if two put it in opposite orders, each by more than any stated margin, and it's otherwise too close to tell if one is within that margin. Signs are counted likewise. A percentage is null where the mean size is within the margin. Agreement between methods doesn't show that they're right.", "quantities": [{"quantity": "the barrier from the lowest earlier minimum on the surface to the saddle, in eV", "methods_and_checks": ["Plane-wave PAW DFT on slabs in the DFT code, with no zero-point terms. A learned potential proposed the structures, r²SCAN+rVV10 converged them, and any other method is a single point on those. Where 17 saddles from the same search were set against experiments, mostly for small molecules on silicon and metals, r²SCAN+rVV10's energy from the gas was off by 0.38 eV on average (70% of their mean size), and too low in 16. Against seven measured activation energies of eliminations from silanes, halodisilanes and germanes in the gas, r²SCAN+rVV10 with zero-point terms was off by 0.18 eV on average (8%), and missed our mark on the changes between like reactions (0.28 eV off, or about 100% of their mean size). On those molecules ωB97M-V (7%) and CCSD(T) (5%) met our marks. The highest step of one atom's removal didn't predict the measured activation energies of eight whole etches of Si and SiO₂, and missed our mark. Three of those, all by halogens or their atoms, had a stage for which no path to a stable product was found, and the other five were off by 0.8 eV on average (about 80%). RPBE has no dispersion term, so can put a state that dispersion binds, as it does a large adsorbed molecule, far too high. The methods' agreement is therefore also counted without it. A value “on a cluster” is a hybrid's on the slab, corrected to the named method on a cluster that is cut from it, and so isn't independent of that hybrid's."], "members": [{"member": "Si(100)-(2×1), with one OH and one H on each dimer, and every OH on the same side of the row; site 1; (*Si)₂(*SiH)Si(OH); bond to OH", "note": "Its own record lists a doubt. Its path starts with one bond already parted, for which no saddle was located. In its adsorbed complex a proton is shared or has passed to a base.", "r²SCAN+rVV10": 0.49, "CCSD(T) on a cluster": 0.49, "HSE06-D3(BJ)": 0.47, "rev-vdW-DF2": 0.43, "RPBE": 0.67, "ωB97M-V": 0.46}, {"member": "amorphous SiO₂ with 4.1 OH per nm²; site 1; (*O)₃Si(OH); bond to OH", "note": "Only a part of the step has a saddle."}, {"member": "α-cristobalite SiO₂(101) with 4.9 single silanols per nm²; site 1; (*O)₃Si(OH); bond to OH", "r²SCAN+rVV10": 1.01, "CCSD(T) on a cluster": 1.07, "HSE06-D3(BJ)": 1.0, "rev-vdW-DF2": 1.03, "RPBE": 1.16, "ωB97M-V": 0.95}], "agreement": {"margin": 0.03, "all methods but CCSD(T) on a cluster and RPBE": {"on_each_member's_sign": {"agree": 2, "disagree": 0}, "on_each_pair's_order": {"agree": 1, "disagree": 0}}, "all methods": {"on_each_member's_sign": {"agree": 2, "disagree": 0}, "on_each_pair's_order": {"agree": 1, "disagree": 0}}, "HSE06-D3(BJ) against r²SCAN+rVV10": {"on_each_member's_sign": {"agree": 2, "disagree": 0}, "on_each_pair's_order": {"agree": 1, "disagree": 0}, "mean_difference": -0.015, "mean_absolute_difference_as_percent_of_the_mean_size": 2.0, "mean_absolute_difference_in_changes_between_members_as_percent_of_their_mean_size": 1.9}, "rev-vdW-DF2 against r²SCAN+rVV10": {"on_each_member's_sign": {"agree": 2, "disagree": 0}, "on_each_pair's_order": {"agree": 1, "disagree": 0}, "mean_difference": -0.02, "mean_absolute_difference_as_percent_of_the_mean_size": 5.3, "mean_absolute_difference_in_changes_between_members_as_percent_of_their_mean_size": 15.4}, "ωB97M-V against r²SCAN+rVV10": {"on_each_member's_sign": {"agree": 2, "disagree": 0}, "on_each_pair's_order": {"agree": 1, "disagree": 0}, "mean_difference": -0.045, "mean_absolute_difference_as_percent_of_the_mean_size": 6.0, "mean_absolute_difference_in_changes_between_members_as_percent_of_their_mean_size": 5.8}, "CCSD(T) on a cluster against r²SCAN+rVV10": {"on_each_member's_sign": {"agree": 2, "disagree": 0}, "on_each_pair's_order": {"agree": 1, "disagree": 0}, "mean_difference": 0.03, "mean_absolute_difference_as_percent_of_the_mean_size": 4.0, "mean_absolute_difference_in_changes_between_members_as_percent_of_their_mean_size": 11.5}, "RPBE against r²SCAN+rVV10": {"on_each_member's_sign": {"agree": 2, "disagree": 0}, "on_each_pair's_order": {"agree": 1, "disagree": 0}, "mean_difference": 0.165, "mean_absolute_difference_as_percent_of_the_mean_size": 22.0, "mean_absolute_difference_in_changes_between_members_as_percent_of_their_mean_size": 5.8}}}, {"quantity": "the largest rise on the whole way from the reactants to the products, any desorption included, in eV", "methods_and_checks": ["Plane-wave PAW DFT on slabs in the DFT code, with no zero-point terms. A learned potential proposed the structures, r²SCAN+rVV10 converged them, and any other method is a single point on those. Where 17 saddles from the same search were set against experiments, mostly for small molecules on silicon and metals, r²SCAN+rVV10's energy from the gas was off by 0.38 eV on average (70% of their mean size), and too low in 16. Against seven measured activation energies of eliminations from silanes, halodisilanes and germanes in the gas, r²SCAN+rVV10 with zero-point terms was off by 0.18 eV on average (8%), and missed our mark on the changes between like reactions (0.28 eV off, or about 100% of their mean size). On those molecules ωB97M-V (7%) and CCSD(T) (5%) met our marks. The highest step of one atom's removal didn't predict the measured activation energies of eight whole etches of Si and SiO₂, and missed our mark. Three of those, all by halogens or their atoms, had a stage for which no path to a stable product was found, and the other five were off by 0.8 eV on average (about 80%). RPBE has no dispersion term, so can put a state that dispersion binds, as it does a large adsorbed molecule, far too high. The methods' agreement is therefore also counted without it. A value “on a cluster” is a hybrid's on the slab, corrected to the named method on a cluster that is cut from it, and so isn't independent of that hybrid's."], "members": [{"member": "Si(100)-(2×1), with one OH and one H on each dimer, and every OH on the same side of the row; site 1; (*Si)₂(*SiH)Si(OH); bond to OH", "note": "Its own record lists a doubt. Its path starts with one bond already parted, for which no saddle was located. In its adsorbed complex a proton is shared or has passed to a base.", "r²SCAN+rVV10": 0.49, "CCSD(T) on a cluster": 0.49, "HSE06-D3(BJ)": 0.47, "rev-vdW-DF2": 0.43, "RPBE": 0.67, "ωB97M-V": 0.46}, {"member": "amorphous SiO₂ with 4.1 OH per nm²; site 1; (*O)₃Si(OH); bond to OH", "note": "Its own record lists a doubt.", "r²SCAN+rVV10": 1.09, "CCSD(T) on a cluster": 1.07, "HSE06-D3(BJ)": 1.01, "rev-vdW-DF2": 1.04, "RPBE": 1.04, "ωB97M-V": 0.95}, {"member": "α-cristobalite SiO₂(101) with 4.9 single silanols per nm²; site 1; (*O)₃Si(OH); bond to OH", "r²SCAN+rVV10": 1.01, "CCSD(T) on a cluster": 1.07, "HSE06-D3(BJ)": 1.0, "rev-vdW-DF2": 1.03, "RPBE": 1.16, "ωB97M-V": 0.95}], "agreement": {"margin": 0.03, "all methods but CCSD(T) on a cluster and RPBE": {"on_each_member's_sign": {"agree": 3, "disagree": 0}, "on_each_pair's_order": {"agree": 2, "disagree": 0, "too_close_to_tell": 1}}, "all methods": {"on_each_member's_sign": {"agree": 3, "disagree": 0}, "on_each_pair's_order": {"agree": 2, "disagree": 1}}, "HSE06-D3(BJ) against r²SCAN+rVV10": {"on_each_member's_sign": {"agree": 3, "disagree": 0}, "on_each_pair's_order": {"agree": 2, "disagree": 0, "too_close_to_tell": 1}, "mean_difference": -0.0367, "mean_absolute_difference_as_percent_of_the_mean_size": 4.2, "mean_absolute_difference_in_changes_between_members_as_percent_of_their_mean_size": 11.7}, "rev-vdW-DF2 against r²SCAN+rVV10": {"on_each_member's_sign": {"agree": 3, "disagree": 0}, "on_each_pair's_order": {"agree": 2, "disagree": 0, "too_close_to_tell": 1}, "mean_difference": -0.03, "mean_absolute_difference_as_percent_of_the_mean_size": 5.0, "mean_absolute_difference_in_changes_between_members_as_percent_of_their_mean_size": 13.3}, "ωB97M-V against r²SCAN+rVV10": {"on_each_member's_sign": {"agree": 3, "disagree": 0}, "on_each_pair's_order": {"agree": 2, "disagree": 0, "too_close_to_tell": 1}, "mean_difference": -0.0767, "mean_absolute_difference_as_percent_of_the_mean_size": 8.9, "mean_absolute_difference_in_changes_between_members_as_percent_of_their_mean_size": 18.3}, "CCSD(T) on a cluster against r²SCAN+rVV10": {"on_each_member's_sign": {"agree": 3, "disagree": 0}, "on_each_pair's_order": {"agree": 2, "disagree": 0, "too_close_to_tell": 1}, "mean_difference": 0.0133, "mean_absolute_difference_as_percent_of_the_mean_size": 3.1, "mean_absolute_difference_in_changes_between_members_as_percent_of_their_mean_size": 13.3}, "RPBE against r²SCAN+rVV10": {"on_each_member's_sign": {"agree": 3, "disagree": 0}, "on_each_pair's_order": {"agree": 2, "disagree": 1}, "mean_difference": 0.0933, "mean_absolute_difference_as_percent_of_the_mean_size": 14.7, "mean_absolute_difference_in_changes_between_members_as_percent_of_their_mean_size": 38.3}}}, {"quantity": "the saddle's energy from the gas, in eV", "methods_and_checks": ["Plane-wave PAW DFT on slabs in the DFT code, with no zero-point terms. A learned potential proposed the structures, r²SCAN+rVV10 converged them, and any other method is a single point on those. Where 17 saddles from the same search were set against experiments, mostly for small molecules on silicon and metals, r²SCAN+rVV10's energy from the gas was off by 0.38 eV on average (70% of their mean size), and too low in 16. Against seven measured activation energies of eliminations from silanes, halodisilanes and germanes in the gas, r²SCAN+rVV10 with zero-point terms was off by 0.18 eV on average (8%), and missed our mark on the changes between like reactions (0.28 eV off, or about 100% of their mean size). On those molecules ωB97M-V (7%) and CCSD(T) (5%) met our marks. The highest step of one atom's removal didn't predict the measured activation energies of eight whole etches of Si and SiO₂, and missed our mark. Three of those, all by halogens or their atoms, had a stage for which no path to a stable product was found, and the other five were off by 0.8 eV on average (about 80%). RPBE has no dispersion term, so can put a state that dispersion binds, as it does a large adsorbed molecule, far too high. The methods' agreement is therefore also counted without it. A value “on a cluster” is a hybrid's on the slab, corrected to the named method on a cluster that is cut from it, and so isn't independent of that hybrid's."], "members": [{"member": "Si(100)-(2×1), with one OH and one H on each dimer, and every OH on the same side of the row; site 1; (*Si)₂(*SiH)Si(OH); bond to OH", "note": "Its own record lists a doubt. Its path starts with one bond already parted, for which no saddle was located. In its adsorbed complex a proton is shared or has passed to a base.", "r²SCAN+rVV10": -0.03, "CCSD(T) on a cluster": 0.13, "HSE06-D3(BJ)": -0.1, "rev-vdW-DF2": -0.07, "RPBE": 0.59, "ωB97M-V": 0.02}, {"member": "amorphous SiO₂ with 4.1 OH per nm²; site 1; (*O)₃Si(OH); bond to OH", "note": "Only a part of the step has a saddle."}, {"member": "α-cristobalite SiO₂(101) with 4.9 single silanols per nm²; site 1; (*O)₃Si(OH); bond to OH", "r²SCAN+rVV10": 0.61, "CCSD(T) on a cluster": 0.81, "HSE06-D3(BJ)": 0.57, "rev-vdW-DF2": 0.67, "RPBE": 1.08, "ωB97M-V": 0.68}], "agreement": {"margin": 0.03, "all methods but CCSD(T) on a cluster and RPBE": {"on_each_member's_sign": {"agree": 1, "disagree": 0, "too_close_to_tell": 1}, "on_each_pair's_order": {"agree": 1, "disagree": 0}}, "all methods": {"on_each_member's_sign": {"agree": 1, "disagree": 1}, "on_each_pair's_order": {"agree": 1, "disagree": 0}}, "HSE06-D3(BJ) against r²SCAN+rVV10": {"on_each_member's_sign": {"agree": 1, "disagree": 0, "too_close_to_tell": 1}, "on_each_pair's_order": {"agree": 1, "disagree": 0}, "mean_difference": -0.055, "mean_absolute_difference_as_percent_of_the_mean_size": 17.2, "mean_absolute_difference_in_changes_between_members_as_percent_of_their_mean_size": 4.7}, "rev-vdW-DF2 against r²SCAN+rVV10": {"on_each_member's_sign": {"agree": 1, "disagree": 0, "too_close_to_tell": 1}, "on_each_pair's_order": {"agree": 1, "disagree": 0}, "mean_difference": 0.01, "mean_absolute_difference_as_percent_of_the_mean_size": 15.6, "mean_absolute_difference_in_changes_between_members_as_percent_of_their_mean_size": 15.6}, "ωB97M-V against r²SCAN+rVV10": {"on_each_member's_sign": {"agree": 1, "disagree": 0, "too_close_to_tell": 1}, "on_each_pair's_order": {"agree": 1, "disagree": 0}, "mean_difference": 0.06, "mean_absolute_difference_as_percent_of_the_mean_size": 18.8, "mean_absolute_difference_in_changes_between_members_as_percent_of_their_mean_size": 3.1}, "CCSD(T) on a cluster against r²SCAN+rVV10": {"on_each_member's_sign": {"agree": 1, "disagree": 0, "too_close_to_tell": 1}, "on_each_pair's_order": {"agree": 1, "disagree": 0}, "mean_difference": 0.18, "mean_absolute_difference_as_percent_of_the_mean_size": 56.3, "mean_absolute_difference_in_changes_between_members_as_percent_of_their_mean_size": 6.3}, "RPBE against r²SCAN+rVV10": {"on_each_member's_sign": {"agree": 1, "disagree": 0, "too_close_to_tell": 1}, "on_each_pair's_order": {"agree": 1, "disagree": 0}, "mean_difference": 0.545, "mean_absolute_difference_as_percent_of_the_mean_size": 170.3, "mean_absolute_difference_in_changes_between_members_as_percent_of_their_mean_size": 23.4}}}, {"quantity": "the adsorption energy, in eV", "methods_and_checks": ["Plane-wave PAW DFT on slabs in the DFT code, with no zero-point terms. A learned potential proposed the structures, r²SCAN+rVV10 converged them, and any other method is a single point on those. Where 17 saddles from the same search were set against experiments, mostly for small molecules on silicon and metals, r²SCAN+rVV10's energy from the gas was off by 0.38 eV on average (70% of their mean size), and too low in 16. Against seven measured activation energies of eliminations from silanes, halodisilanes and germanes in the gas, r²SCAN+rVV10 with zero-point terms was off by 0.18 eV on average (8%), and missed our mark on the changes between like reactions (0.28 eV off, or about 100% of their mean size). On those molecules ωB97M-V (7%) and CCSD(T) (5%) met our marks. The highest step of one atom's removal didn't predict the measured activation energies of eight whole etches of Si and SiO₂, and missed our mark. Three of those, all by halogens or their atoms, had a stage for which no path to a stable product was found, and the other five were off by 0.8 eV on average (about 80%). RPBE has no dispersion term, so can put a state that dispersion binds, as it does a large adsorbed molecule, far too high. The methods' agreement is therefore also counted without it. A value “on a cluster” is a hybrid's on the slab, corrected to the named method on a cluster that is cut from it, and so isn't independent of that hybrid's."], "members": [{"member": "Si(100)-(2×1), with one OH and one H on each dimer, and every OH on the same side of the row; site 1; (*Si)₂(*SiH)Si(OH); bond to OH", "note": "Its own record lists a doubt. Its path starts with one bond already parted, for which no saddle was located. In its adsorbed complex a proton is shared or has passed to a base.", "r²SCAN+rVV10": -0.53, "CCSD(T) on a cluster": -0.37, "HSE06-D3(BJ)": -0.57, "rev-vdW-DF2": -0.5, "RPBE": 0.12, "ωB97M-V": -0.44}, {"member": "amorphous SiO₂ with 4.1 OH per nm²; site 1; (*O)₃Si(OH); bond to OH", "note": "Its own record lists a doubt.", "r²SCAN+rVV10": -0.49, "CCSD(T) on a cluster": -0.34, "HSE06-D3(BJ)": -0.48, "rev-vdW-DF2": -0.44, "RPBE": -0.12, "ωB97M-V": -0.35}, {"member": "α-cristobalite SiO₂(101) with 4.9 single silanols per nm²; site 1; (*O)₃Si(OH); bond to OH", "r²SCAN+rVV10": -0.4, "CCSD(T) on a cluster": -0.26, "HSE06-D3(BJ)": -0.42, "rev-vdW-DF2": -0.36, "RPBE": -0.08, "ωB97M-V": -0.27}], "agreement": {"margin": 0.03, "all methods but CCSD(T) on a cluster and RPBE": {"on_each_member's_sign": {"agree": 3, "disagree": 0}, "on_each_pair's_order": {"agree": 3, "disagree": 0}}, "all methods": {"on_each_member's_sign": {"agree": 2, "disagree": 1}, "on_each_pair's_order": {"agree": 1, "disagree": 2}}, "HSE06-D3(BJ) against r²SCAN+rVV10": {"on_each_member's_sign": {"agree": 3, "disagree": 0}, "on_each_pair's_order": {"agree": 3, "disagree": 0}, "mean_difference": -0.0167, "mean_absolute_difference_as_percent_of_the_mean_size": 4.9, "mean_absolute_difference_in_changes_between_members_as_percent_of_their_mean_size": 38.5}, "rev-vdW-DF2 against r²SCAN+rVV10": {"on_each_member's_sign": {"agree": 3, "disagree": 0}, "on_each_pair's_order": {"agree": 3, "disagree": 0}, "mean_difference": 0.04, "mean_absolute_difference_as_percent_of_the_mean_size": 8.5, "mean_absolute_difference_in_changes_between_members_as_percent_of_their_mean_size": 15.4}, "ωB97M-V against r²SCAN+rVV10": {"on_each_member's_sign": {"agree": 3, "disagree": 0}, "on_each_pair's_order": {"agree": 3, "disagree": 0}, "mean_difference": 0.12, "mean_absolute_difference_as_percent_of_the_mean_size": 25.4, "mean_absolute_difference_in_changes_between_members_as_percent_of_their_mean_size": 38.5}, "CCSD(T) on a cluster against r²SCAN+rVV10": {"on_each_member's_sign": {"agree": 3, "disagree": 0}, "on_each_pair's_order": {"agree": 2, "disagree": 0, "too_close_to_tell": 1}, "mean_difference": 0.15, "mean_absolute_difference_as_percent_of_the_mean_size": 31.7, "mean_absolute_difference_in_changes_between_members_as_percent_of_their_mean_size": 15.4}, "RPBE against r²SCAN+rVV10": {"on_each_member's_sign": {"agree": 2, "disagree": 1}, "on_each_pair's_order": {"agree": 1, "disagree": 2}, "mean_difference": 0.447, "mean_absolute_difference_as_percent_of_the_mean_size": 94.4, "mean_absolute_difference_in_changes_between_members_as_percent_of_their_mean_size": 253.8}}}, {"quantity": "the reaction energy, in eV", "methods_and_checks": ["Plane-wave PAW DFT on slabs in the DFT code, with no zero-point terms. A learned potential proposed the structures, r²SCAN+rVV10 converged them, and any other method is a single point on those. Where 17 saddles from the same search were set against experiments, mostly for small molecules on silicon and metals, r²SCAN+rVV10's energy from the gas was off by 0.38 eV on average (70% of their mean size), and too low in 16. Against seven measured activation energies of eliminations from silanes, halodisilanes and germanes in the gas, r²SCAN+rVV10 with zero-point terms was off by 0.18 eV on average (8%), and missed our mark on the changes between like reactions (0.28 eV off, or about 100% of their mean size). On those molecules ωB97M-V (7%) and CCSD(T) (5%) met our marks. The highest step of one atom's removal didn't predict the measured activation energies of eight whole etches of Si and SiO₂, and missed our mark. Three of those, all by halogens or their atoms, had a stage for which no path to a stable product was found, and the other five were off by 0.8 eV on average (about 80%). RPBE has no dispersion term, so can put a state that dispersion binds, as it does a large adsorbed molecule, far too high. The methods' agreement is therefore also counted without it. A value “on a cluster” is a hybrid's on the slab, corrected to the named method on a cluster that is cut from it, and so isn't independent of that hybrid's."], "members": [{"member": "Si(100)-(2×1), with one OH and one H on each dimer, and every OH on the same side of the row; site 1; (*Si)₂(*SiH)Si(OH); bond to OH", "note": "Its own record lists a doubt. In its adsorbed complex a proton is shared or has passed to a base.", "r²SCAN+rVV10": -0.28, "CCSD(T) on a cluster": -0.29, "HSE06-D3(BJ)": -0.43, "rev-vdW-DF2": -0.3, "RPBE": -0.24, "ωB97M-V": -0.29}, {"member": "amorphous SiO₂ with 4.1 OH per nm²; site 1; (*O)₃Si(OH); bond to OH", "note": "Its own record lists a doubt. It's to the lowest product found. The path's own is +0.60 eV in r²SCAN+rVV10. ", "r²SCAN+rVV10": 0.53, "CCSD(T) on a cluster": 0.54, "HSE06-D3(BJ)": 0.42, "rev-vdW-DF2": 0.5, "RPBE": 0.45, "ωB97M-V": 0.51}, {"member": "α-cristobalite SiO₂(101) with 4.9 single silanols per nm²; site 1; (*O)₃Si(OH); bond to OH", "note": "It's to the lowest product found. The path's own is +0.37 eV in r²SCAN+rVV10.", "r²SCAN+rVV10": 0.26, "CCSD(T) on a cluster": 0.28, "HSE06-D3(BJ)": 0.12, "rev-vdW-DF2": 0.24, "RPBE": 0.21, "ωB97M-V": 0.25}], "agreement": {"margin": 0.03, "all methods but CCSD(T) on a cluster and RPBE": {"on_each_member's_sign": {"agree": 3, "disagree": 0}, "on_each_pair's_order": {"agree": 3, "disagree": 0}}, "all methods": {"on_each_member's_sign": {"agree": 3, "disagree": 0}, "on_each_pair's_order": {"agree": 3, "disagree": 0}}, "HSE06-D3(BJ) against r²SCAN+rVV10": {"on_each_member's_sign": {"agree": 3, "disagree": 0}, "on_each_pair's_order": {"agree": 3, "disagree": 0}, "mean_difference": -0.133, "mean_absolute_difference_as_percent_of_the_mean_size": 37.4, "mean_absolute_difference_in_changes_between_members_as_percent_of_their_mean_size": 4.9}, "rev-vdW-DF2 against r²SCAN+rVV10": {"on_each_member's_sign": {"agree": 3, "disagree": 0}, "on_each_pair's_order": {"agree": 3, "disagree": 0}, "mean_difference": -0.0233, "mean_absolute_difference_as_percent_of_the_mean_size": 6.5, "mean_absolute_difference_in_changes_between_members_as_percent_of_their_mean_size": 1.2}, "ωB97M-V against r²SCAN+rVV10": {"on_each_member's_sign": {"agree": 3, "disagree": 0}, "on_each_pair's_order": {"agree": 3, "disagree": 0}, "mean_difference": -0.0133, "mean_absolute_difference_as_percent_of_the_mean_size": 3.7, "mean_absolute_difference_in_changes_between_members_as_percent_of_their_mean_size": 1.2}, "CCSD(T) on a cluster against r²SCAN+rVV10": {"on_each_member's_sign": {"agree": 3, "disagree": 0}, "on_each_pair's_order": {"agree": 3, "disagree": 0}, "mean_difference": 0.00667, "mean_absolute_difference_as_percent_of_the_mean_size": 3.7, "mean_absolute_difference_in_changes_between_members_as_percent_of_their_mean_size": 3.7}, "RPBE against r²SCAN+rVV10": {"on_each_member's_sign": {"agree": 3, "disagree": 0}, "on_each_pair's_order": {"agree": 3, "disagree": 0}, "mean_difference": -0.03, "mean_absolute_difference_as_percent_of_the_mean_size": 15.9, "mean_absolute_difference_in_changes_between_members_as_percent_of_their_mean_size": 14.8}}}]}